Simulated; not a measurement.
{"material": "amorphous SiO₂/largely crystalline HfO₂ with an oxide layer of 50% Ba and 50% Sc", "family": "dipole layers between amorphous silica and largely crystalline hafnia", "design": {"dopant": "Sc", "codopant": "Ba", "share": 50}, "added_cations_1e14_per_cm2": {"Ba": 3.63, "Sc": 3.63}, "method": "Learned potentials made this structure. NEP89 quenched the two films, and PET-MAD relaxed them, and then, with every mass set to 25 u, melted the middle of the stack at 5000 K, held it at 3200 K for 4.5 ps, cooled it to 1400 K in 9 ps and then to 100 K, and relaxed it. r²SCAN at 500 eV (PAW, Γ point, dipole correction) then relaxed it for up to 12 steps, towards 0.12 eV/Å. Atoms tagged 0 stayed where the potentials put them, and those tagged 2 moved as one body. The undoped stacks' and crystalline oxides' values were calculated beforehand in the DFT code, with the same PAW files. A threshold shift is the vacuum step of a blank, which is the same stack with a layer of HfO₂, less this stack's.", "check_against_measurements": "This method missed its check: for six elements, differences between mean shifts were 0.32 V off, where 0.25 was allowed and predicting no change gives 0.44. That supports a large change's direction, and not its size. The other quantities are unchecked. No measured shift was compared for Ba. Measured with Sc alone, in other stacks: −0.05 V for a whole film of its oxide, with fixed charge taken out (Adachi et al., ECS Transactions 11(4), 157, 2007).", "limits": "There is no silicon channel, gate metal or fixed charge, and the layer was put at the interface by hand. The potentials have no explicit long-range electrostatics. PET-MAD's energies favour large dipoles more than r²SCAN's do, so it probably exaggerates differences between layers. The slab's free faces can set its gap. The melt's height is fixed by an assumed volume for each oxide, which the added thickness mostly repeats.", "note": "This is one small glass. Its step scatters from glass to glass by 0.6 to 1.2 V, depending on the layer, so only the mean of many is a prediction. A state's shares are as the DFT code divides it among the atoms, and another division would give other shares.", "zero_of_the_shifts": "The blank only adds HfO₂ to HfO₂, which should shift nothing, yet its vacuum step lies 0.26 ± 0.05 V from that of the stack with no layer, for an unknown cause. So the zero of these shifts is unsure by about that much, and those from the blank were mostly more negative than the measured ones.", "threshold_shift_of_all_cells_V": {"mean": -0.88, "standard_error": 0.081, "cells": 128, "mean_from_the_stack_with_no_layer": -0.615}, "r2SCAN": {"vacuum_step_hafnia_less_silica_eV": -1.087, "slab_gap_eV": 3.962, "highest_filled_state_shares": {"O": 0.93, "Si": 0.0, "Hf": 0.06, "Ba": 0.01, "Sc": 0.0}, "lowest_empty_state_shares": {"O": 0.52, "Si": 0.15, "Hf": 0.03, "Ba": 0.13, "Sc": 0.16}, "threshold_shift_V": -0.912, "largest_force_left_eV_per_angstrom": 0.038, "dopants": {"Ba": {"effective_coordination_number": 5.3, "oxygen_bond_angstrom": 2.711, "share_of_its_oxygens_on_Si": 0.52, "share_of_its_oxygens_on_Hf": 0.48}, "Sc": {"effective_coordination_number": 4.28, "oxygen_bond_angstrom": 2.045, "share_of_its_oxygens_on_Si": 0.64, "share_of_its_oxygens_on_Hf": 0.29}}, "Si_O_Si_bridges": 41, "oxygens_on_one_Si": 13, "O_O_bonds": 0}, "HSE06_on_that_structure": {"vacuum_step_hafnia_less_silica_eV": -1.177, "slab_gap_eV": 4.893}, "structure_from_the_learned_potentials": {"cell_angstrom": [10.5, 10.5, 29.0], "elements": "O O O O Si O O Si O O O Si O O Si O O Si O O O O O O O O O O Si O Si O Si O O Si O Si O O O O Si O Si O O Si O O Si Si Si O O Si O O O O O Si Si O Si Si O Si Si Si O O O O O O O O O O O Hf Hf O Hf Hf O O O O O O O O O O O O O Hf O Hf O Hf O O O Hf O O O O Hf O O O O O Hf O Hf O Hf Hf Hf Hf Hf Hf Hf Hf O O O Hf Hf O O Hf O O O Hf O Hf O O O Ba Sc O Sc O Ba Sc O O Sc O Ba O Ba O", "tags": "101111010100111100110011010010011000100010010101010101110000000101001001112111112221212111222121222222121211122211112212112111112122122222221112111111111111111111", "positions_angstrom": [[1.311, 2.258, 9.392], [8.316, 8.392, 5.343], [2.647, 8.542, 11.477], [0.944, 4.213, 11.341], [2.27, 3.968, 12.34], [4.987, 7.445, 11.218], [6.318, 6.711, 5.164], [0.317, 2.998, 10.433], [1.421, 1.264, 5.418], [4.869, 2.139, 9.659], [6.534, 1.057, 5.843], [5.37, 5.598, 5.856], [0.837, 9.978, 12.577], [4.183, 4.829, 9.352], [2.309, 9.256, 12.923], [6.906, 6.402, 13.225], [9.181, 1.003, 5.484], [1.27, 0.757, 8.715], [3.321, 10.317, 13.545], [9.394, 3.896, 16.312], [0.269, 9.429, 5.619], [5.67, 9.144, 5.651], [9.328, 7.71, 13.09], [3.382, 7.433, 9.139], [2.613, 5.385, 7.459], [4.22, 9.892, 10.109], [7.86, 4.992, 8.02], [8.038, 2.604, 7.201], [3.91, 8.326, 10.454], [3.978, 0.631, 5.619], [2.709, 4.539, 6.075], [9.246, 6.106, 9.98], [0.091, 0.27, 11.385], [3.137, 3.019, 6.372], [5.168, 0.045, 7.916], [8.206, 8.943, 8.243], [0.814, 10.285, 9.957], [0.126, 0.5, 6.002], [1.202, 4.577, 5.482], [2.591, 0.856, 7.788], [0.084, 1.858, 11.572], [9.595, 8.329, 7.664], [6.825, 8.054, 5.925], [8.933, 6.679, 16.264], [2.78, 1.459, 6.287], [3.232, 3.14, 11.334], [8.992, 4.563, 5.681], [7.82, 7.572, 12.764], [10.44, 6.802, 5.69], [6.586, 0.338, 10.33], [10.389, 5.257, 6.163], [7.643, 9.817, 10.966], [3.793, 6.082, 8.3], [7.088, 8.916, 12.226], [9.514, 3.519, 9.657], [4.516, 3.597, 10.414], [3.939, 5.173, 5.187], [8.042, 10.459, 7.677], [7.034, 8.044, 7.554], [0.086, 0.824, 7.614], [4.993, 6.322, 7.256], [9.786, 8.22, 6.049], [7.77, 4.099, 6.67], [8.117, 8.788, 9.822], [9.235, 4.966, 8.89], [5.185, 0.544, 9.475], [6.305, 4.276, 6.012], [5.329, 0.082, 6.293], [9.962, 5.44, 16.415], [7.97, 1.132, 6.566], [10.423, 5.112, 7.798], [9.014, 10.45, 11.498], [4.812, 5.248, 18.037], [9.902, 3.595, 20.078], [5.74, 7.055, 23.782], [9.821, 7.024, 20.136], [4.635, 3.601, 20.137], [2.938, 3.226, 16.239], [8.118, 10.312, 16.197], [3.119, 7.369, 16.468], [8.502, 1.803, 22.019], [1.782, 8.8, 23.408], [4.368, 0.052, 22.309], [1.885, 3.513, 19.931], [9.616, 3.553, 22.309], [6.05, 5.245, 19.714], [5.78, 5.298, 21.826], [4.618, 6.122, 14.492], [3.78, 0.12, 16.368], [7.139, 7.017, 19.948], [8.182, 7.049, 23.834], [2.93, 0.051, 23.832], [3.253, 5.302, 22.02], [4.745, 1.895, 18.22], [0.489, 7.053, 23.78], [2.247, 5.213, 18.181], [5.74, 3.551, 23.784], [0.532, 8.799, 21.823], [2.93, 3.551, 23.836], [1.782, 5.301, 23.408], [8.181, 0.05, 23.832], [7.034, 8.8, 23.409], [4.639, 0.102, 20.163], [1.782, 1.799, 23.408], [1.842, 7.238, 19.557], [0.53, 5.302, 21.822], [9.899, 0.053, 20.208], [0.517, 8.815, 19.748], [4.627, 6.961, 20.14], [3.253, 1.802, 22.02], [8.504, 8.8, 22.019], [8.502, 5.302, 22.018], [8.529, 7.091, 18.433], [7.107, 0.01, 19.659], [1.939, 3.151, 13.687], [9.835, 8.834, 18.099], [8.181, 3.552, 23.836], [5.78, 1.793, 21.826], [3.456, 6.863, 18.33], [0.53, 1.792, 21.824], [3.316, 3.478, 18.361], [7.216, 3.541, 19.978], [7.033, 1.799, 23.41], [5.965, 8.753, 19.693], [3.55, 0.225, 18.359], [0.879, 5.297, 19.714], [0.754, 1.696, 19.671], [8.67, 3.455, 18.447], [4.367, 3.552, 22.312], [6.08, 1.83, 19.709], [2.93, 7.051, 23.834], [5.781, 8.799, 21.826], [2.188, 1.772, 18.239], [9.618, 0.052, 22.307], [7.033, 5.301, 23.41], [3.253, 8.801, 22.019], [0.49, 3.553, 23.778], [4.368, 7.053, 22.309], [5.74, 0.052, 23.782], [0.489, 0.051, 23.78], [9.898, 1.716, 18.188], [8.448, 0.093, 18.056], [4.478, 8.792, 18.285], [9.618, 7.052, 22.307], [1.88, 10.229, 19.475], [7.517, 5.235, 18.12], [1.081, 1.209, 15.39], [5.529, 8.948, 15.789], [2.944, 1.244, 14.994], [1.912, 8.033, 13.907], [1.045, 3.19, 15.533], [7.196, 8.571, 17.995], [0.558, 6.861, 11.307], [2.66, 6.39, 14.831], [2.805, 5.469, 12.668], [10.13, 5.468, 18.094], [4.967, 5.902, 12.465], [5.514, 4.24, 11.508], [6.297, 4.799, 15.786], [0.819, 5.428, 15.527], [10.229, 9.27, 15.253], [7.398, 1.963, 18.031]]}, "structure_after_r2SCAN": {"cell_angstrom": [10.5, 10.5, 29.0], "elements": "O O O O Si O O Si O O O Si O O Si O O Si O O O O O O O O O O Si O Si O Si O O Si O Si O O O O Si O Si O O Si O O Si Si Si O O Si O O O O O Si Si O Si Si O Si Si Si O O O O O O O O O O O Hf Hf O Hf Hf O O O O O O O O O O O O O Hf O Hf O Hf O O O Hf O O O O Hf O O O O O Hf O Hf O Hf Hf Hf Hf Hf Hf Hf Hf O O O Hf Hf O O Hf O O O Hf O Hf O O O Ba Sc O Sc O Ba Sc O O Sc O Ba O Ba O", "tags": "101111010100111100110011010010011000100010010101010101110000000101001001112111112221212111222121222222121211122211112212112111112122122222221112111111111111111111", "positions_angstrom": [[1.3, 2.267, 9.348], [8.316, 8.392, 5.343], [2.633, 8.566, 11.314], [0.996, 4.222, 11.205], [2.331, 3.942, 12.17], [5.031, 7.526, 11.089], [6.318, 6.711, 5.164], [0.3, 2.998, 10.379], [1.421, 1.264, 5.418], [4.975, 2.174, 9.55], [6.534, 1.057, 5.843], [5.37, 5.598, 5.856], [0.877, 10.009, 12.518], [4.202, 4.87, 9.357], [2.355, 9.271, 12.766], [7.026, 6.281, 12.994], [9.181, 1.003, 5.484], [1.27, 0.757, 8.715], [3.42, 10.319, 13.292], [9.418, 3.858, 15.967], [0.269, 9.429, 5.619], [5.67, 9.144, 5.651], [9.437, 7.643, 12.874], [3.375, 7.468, 9.06], [2.613, 5.385, 7.459], [4.206, 9.962, 10.069], [7.86, 4.992, 8.02], [8.038, 2.604, 7.201], [3.924, 8.383, 10.346], [3.978, 0.631, 5.619], [2.709, 4.539, 6.075], [9.219, 6.1, 9.981], [0.082, 0.288, 11.362], [3.137, 3.019, 6.372], [5.168, 0.045, 7.916], [8.206, 8.943, 8.243], [0.791, 10.293, 9.938], [0.126, 0.5, 6.002], [1.202, 4.577, 5.482], [2.591, 0.856, 7.788], [0.065, 1.88, 11.53], [9.595, 8.329, 7.664], [6.825, 8.054, 5.925], [8.916, 6.615, 15.884], [2.78, 1.459, 6.287], [3.287, 3.085, 11.192], [8.992, 4.563, 5.681], [7.927, 7.48, 12.597], [10.44, 6.802, 5.69], [6.59, 0.326, 10.353], [10.389, 5.257, 6.163], [7.656, 9.806, 10.976], [3.793, 6.082, 8.3], [7.144, 8.857, 12.216], [9.484, 3.508, 9.63], [4.585, 3.586, 10.338], [3.939, 5.173, 5.187], [8.042, 10.459, 7.677], [7.034, 8.044, 7.554], [0.086, 0.824, 7.614], [4.993, 6.322, 7.256], [9.786, 8.22, 6.049], [7.77, 4.099, 6.67], [8.136, 8.796, 9.82], [9.235, 4.966, 8.89], [5.224, 0.569, 9.455], [6.305, 4.276, 6.012], [5.329, 0.082, 6.293], [9.98, 5.408, 16.054], [7.97, 1.132, 6.566], [10.423, 5.112, 7.798], [9.013, 10.466, 11.506], [4.858, 5.23, 17.669], [9.931, 3.56, 19.705], [5.77, 7.002, 23.411], [9.844, 6.974, 19.769], [4.669, 3.557, 19.768], [2.967, 3.189, 15.919], [8.169, 10.293, 15.844], [3.068, 7.376, 16.193], [8.533, 1.751, 21.648], [1.813, 8.748, 23.037], [4.399, -0.001, 21.938], [1.908, 3.457, 19.576], [9.647, 3.501, 21.938], [6.088, 5.199, 19.35], [5.811, 5.245, 21.455], [4.701, 6.227, 14.266], [3.814, 0.08, 16.031], [7.175, 6.97, 19.586], [8.212, 6.997, 23.463], [2.96, -0.002, 23.461], [3.284, 5.249, 21.649], [4.777, 1.842, 17.853], [0.52, 7.0, 23.409], [2.288, 5.16, 17.844], [5.77, 3.498, 23.412], [0.562, 8.747, 21.452], [2.961, 3.498, 23.465], [1.812, 5.248, 23.037], [8.212, -0.002, 23.461], [7.065, 8.747, 23.038], [4.664, 0.058, 19.798], [1.813, 1.746, 23.037], [1.87, 7.186, 19.229], [0.561, 5.249, 21.451], [9.923, 0.0, 19.832], [0.54, 8.758, 19.39], [4.665, 6.908, 19.785], [3.284, 1.75, 21.648], [8.535, 8.748, 21.648], [8.532, 5.25, 21.647], [8.556, 7.052, 18.07], [7.124, -0.041, 19.288], [1.981, 3.101, 13.477], [9.862, 8.778, 17.732], [8.211, 3.5, 23.464], [5.811, 1.74, 21.455], [3.483, 6.817, 18.016], [0.56, 1.74, 21.453], [3.352, 3.426, 18.027], [7.246, 3.488, 19.622], [7.063, 1.747, 23.039], [5.997, 8.704, 19.322], [3.577, 0.168, 18.004], [0.907, 5.247, 19.352], [0.783, 1.639, 19.302], [8.688, 3.398, 18.101], [4.398, 3.5, 21.941], [6.103, 1.778, 19.342], [2.961, 6.998, 23.462], [5.812, 8.746, 21.454], [2.224, 1.725, 17.89], [9.649, -0.001, 21.936], [7.064, 5.248, 23.039], [3.284, 8.748, 21.648], [0.52, 3.5, 23.407], [4.399, 7.0, 21.938], [5.771, -0.0, 23.41], [0.52, -0.001, 23.409], [9.938, 1.68, 17.814], [8.472, 0.05, 17.697], [4.505, 8.736, 17.936], [9.649, 6.999, 21.936], [1.891, 10.161, 19.071], [7.562, 5.181, 17.774], [1.121, 1.17, 15.124], [5.479, 8.864, 15.38], [2.985, 1.277, 14.719], [1.984, 8.021, 13.71], [1.028, 3.123, 15.296], [7.219, 8.518, 17.622], [0.668, 6.851, 11.128], [2.702, 6.348, 14.595], [2.902, 5.432, 12.477], [10.179, 5.468, 17.712], [5.038, 5.934, 12.285], [5.58, 4.196, 11.441], [6.461, 4.788, 15.429], [0.837, 5.385, 15.174], [10.294, 9.216, 15.013], [7.423, 1.918, 17.668]]}, "run_times": ["melt and quench of 2 cells with the learned potential PET-MAD, 64 runs (162 atoms): 1,989 to 7,762 s each on 4 vCPUs (AMD EPYC, Intel Xeon).", "r²SCAN relaxation, 128 runs (162 atoms): 109 to 644 s each on 16 vCPUs (AMD EPYC, Intel Xeon).", "HSE06 single point, 4 runs (162 atoms): 524 to 730 s each on 16 vCPUs (AMD EPYC)."]}